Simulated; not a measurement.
{"material": "ScRh on InGaAs₂(001)", "family": "metallic compounds on III–V and II–VI semiconductors", "design": {"semiconductor": "InGaAs2", "face": "(001)", "contact": "ScRh"}, "name": "ScRh on InGaAs₂(001)", "semiconductor": "InGaAs2", "semiconductor_face": "(001)", "contact": "ScRh", "contact_structure": "relaxed from COD 2310892", "contact_space_group": "Pm-3m", "spin": "none, so any magnetic order is left out", "terminating_element": null, "segregated_element": null, "method": "Periodic cells of alternating semiconductor and contact, each with two interfaces and its own orientation of the contact, which takes the strain. The learned potential PET-MAD chose each cell's endings and arrangement. Our DFT code then relaxed all but the semiconductor's middle in r²SCAN (PAW, 480 eV). A barrier joins r²SCAN's Fermi level to the bulk's HSE06 band edges through the electrostatic potential in that middle, with spin–orbit coupling in the valence edge. It and the interface energy are means of the cell's two interfaces. The interface energy is against the bulk semiconductor and the strained contact, whose strain energy is the learned potential's, at the chemical potentials given, which are in the middle of any range that is left free, and against the pure element for any added atoms. That with no reservoir has each cell at the potentials that favour it least, of those that the two crystals allow with the difference between the two mixed elements held as given. A relaxation has settled once its forces are under 0.12 eV/Å and the next step promises under 0.03 eV, or once they are under 0.35 eV/Å and two steps have gained under 0.03 eV.", "check_against_measurements": {"summary": "This method failed its comparison with measurements on such contacts. Against 47 published barriers of cleanly laid contacts on III–V crystals, nearly all pure metals and two on an antimony-covered face, it was 0.30 eV off (root mean square), and 0.19 eV too low on average. The difference between two contacts on one crystal was 0.22 eV off, which is worse than the 0.17 eV of predicting none, though the difference between two semiconductors under one metal did beat that. These compounds, the ordered alloys and interface energies are unchecked. So these values are this method's, and aren't known to be a real contact's.", "properties": {}}, "notes": ["arsenic's chemical potential is against its layers as r²SCAN relaxed them, which lie much further apart than in grey arsenic", "every interface is clean and at 0 K; the search lets the outer 3 to 4 Å of each crystal mix, which for a reactive metal can take up most or all of the contact, as that may be only 11 Å thick", "the search is short and can miss the lowest arrangement, and the barriers have no image lowering or band bending", "the k-mesh is shifted to leave out the zone's centre, so states at a band's very edge aren't sampled; a negative barrier means that the Fermi level lies in the band, and its size is rough", "VASP supplied the band edges' small steps from the k-mesh to the true extrema, and the spin–orbit shift", "the two mixed elements' chemical potentials differ as the energies of formation of InAs and GaAs do, or as nearly as the contact allows", "InGaAs₂ is an ordered crystal, which stands for the alloy with equal parts"], "caution": "Some of these results are doubtful; see the notes after them.", "electron_barrier_eV": -0.35, "hole_barrier_eV": 0.87, "hse06_band_gap_eV": 0.52, "interface_energy_J_per_m2": 0.29, "interface_energy_with_no_reservoir_J_per_m2": 1.26, "values_are": "means over the cells", "cells_without_a_result": 0, "barrier_standard_error_eV": 0.07, "barrier_standard_error_is": "from the 0.14 eV by which such a contact's cells usually scatter", "chemical_potentials_against_the_elements_eV": {"In": -0.36, "Ga": -0.49, "As": -0.36, "Sc": -1.09, "Rh": -1.09}, "cells": [{"contact_face": "(100)", "contact_strains_percent": [2.3, 2.3], "area_angstrom2": 86.3, "formula": "As45Ga19In20Rh32Sc39", "electron_barrier_eV": -0.33, "hole_barrier_eV": 0.85, "interface_energy_J_per_m2": 0.17, "rough_electron_barriers_at_the_semiconductors_upper_and_lower_faces_from_the_field_in_its_middle_eV": [-0.5, -0.17], "k_mesh": [4, 4, 1], "largest_force_eV_per_angstrom": 0.077, "relaxation_settled": true, "thickest_mixed_layer_angstrom": 3.1, "contact_atoms": 71, "contact_atoms_over_3.6_angstrom_from_the_semiconductors": 41, "structure_from_the_learned_potential": {"lattice_angstrom": [[4.154, 8.308, 0.0], [-8.308, 4.154, 0.0], [0.835, 2.948, 39.041]], "species": ["Sc", "Sc", "Sc", "Sc", "Sc", "Sc", "Sc", "Sc", "Rh", "Rh", "Rh", "Rh", "Rh", "Rh", "Rh", "Rh", "Sc", "Sc", "Sc", "Sc", "Sc", "Sc", "Sc", "Sc", "As", "As", "As", "As", "As", "As", "Sc", "In", "In", "In", "In", "In", "As", "As", "As", "As", "As", "Ga", "Ga", "Ga", "Ga", "Ga", "As", "As", "As", "As", "As", "In", "In", "In", "In", "In", "As", "As", "As", "As", "As", "Ga", "Ga", "Ga", "Ga", "Ga", "As", "As", "As", "As", "As", "In", "In", "In", "In", "In", "As", "As", "As", "As", "As", "Ga", "Ga", "Ga", "Ga", "Ga", "As", "As", "As", "As", "As", "In", "In", "In", "In", "In", "As", "As", "As", "As", "As", "Sc", "Ga", "Ga", "Ga", "As", "Sc", "As", "Sc", "As", "Sc", "Sc", "As", "Sc", "Ga", "Rh", "Rh", "Rh", "Rh", "Rh", "Rh", "Rh", "Rh", "Sc", "Sc", "Sc", "Sc", "Sc", "Sc", "Sc", "Sc", "Rh", "Rh", "Rh", "Rh", "Rh", "Rh", "Rh", "Rh", "Sc", "Sc", "Sc", "Sc", "Sc", "Sc", "Sc", "Sc", "Rh", "Rh", "Rh", "Rh", "Rh", "Rh", "Rh", "Rh"], "cartesian_positions_angstrom": [[-6.568, 3.408, -17.278], [-2.421, 1.325, -17.21], [0.698, 2.384, -17.18], [-1.384, 8.591, -17.205], [2.763, 6.511, -17.194], [-0.347, 5.471, -17.196], [-3.452, 4.449, -17.16], [-4.498, 7.57, -17.156], [-0.35, 0.298, -15.618], [0.676, 7.537, -15.632], [-4.473, 2.357, -15.585], [-5.497, 5.53, -15.615], [-1.399, 3.388, -15.583], [-3.462, 9.627, -15.581], [-2.433, 6.523, -15.575], [1.732, 4.45, -15.608], [-6.529, 3.46, -14.199], [1.719, 9.511, -14.041], [0.687, 2.277, -13.932], [-1.346, 8.647, -14.024], [-0.382, 5.456, -14.002], [2.8, 6.632, -13.933], [-3.558, 4.402, -13.851], [-4.466, 7.574, -13.892], [-2.358, 6.548, -12.696], [-1.505, 3.21, -12.647], [-3.254, 9.941, -12.557], [1.727, 4.492, -12.865], [-5.87, 5.063, -12.178], [1.904, 8.021, -11.672], [-3.821, 12.074, -10.966], [-6.152, 6.917, -10.262], [-2.12, 2.054, -10.311], [1.969, 5.736, -10.179], [-2.066, 9.504, -10.119], [-2.075, 6.732, -10.069], [0.035, 2.03, -8.777], [-4.149, 10.441, -8.677], [-4.185, 2.124, -8.723], [-4.188, 6.26, -8.634], [-0.029, 6.163, -8.585], [-4.186, 4.175, -7.307], [-4.127, 8.296, -7.249], [0.02, 0.035, -7.271], [-0.044, 4.09, -7.27], [0.069, 8.333, -7.317], [-6.229, 4.153, -5.922], [2.067, 4.152, -5.934], [2.104, 8.317, -5.925], [-2.11, 4.133, -5.929], [-2.029, 8.324, -5.936], [-2.077, 10.385, -4.323], [-6.231, 6.231, -4.323], [2.077, 6.231, -4.323], [-2.077, 2.077, -4.323], [-2.077, 6.231, -4.323], [-4.154, 2.077, -2.726], [-4.154, 6.231, -2.726], [-4.154, 10.385, -2.726], [0.0, 2.077, -2.726], [0.0, 6.231, -2.726], [-4.154, 4.154, -1.363], [-4.154, 8.308, -1.363], [0.0, 0.0, -1.363], [0.0, 4.154, -1.363], [0.0, 8.308, -1.363], [-6.231, 4.154, 0.0], [2.077, 4.154, 0.0], [2.077, 8.308, 0.0], [-2.077, 4.154, 0.0], [-2.077, 8.308, 0.0], [-2.077, 10.385, 1.597], [-6.231, 6.231, 1.597], [2.077, 6.231, 1.597], [-2.077, 2.077, 1.597], [-2.077, 6.231, 1.597], [-4.154, 2.077, 3.195], [-4.154, 6.231, 3.195], [-4.154, 10.385, 3.195], [0.0, 2.077, 3.195], [0.0, 6.231, 3.195], [-4.154, 4.154, 4.557], [-4.154, 8.308, 4.557], [0.0, 0.0, 4.557], [0.0, 4.154, 4.557], [0.0, 8.308, 4.557], [-6.231, 4.265, 5.933], [2.081, 4.192, 5.928], [2.08, 8.216, 5.958], [-2.087, 4.024, 5.919], [-2.073, 8.356, 5.962], [-2.09, 6.127, 7.38], [-2.134, 10.548, 7.5], [-6.17, 6.339, 7.559], [-2.146, 1.942, 7.558], [2.056, 6.171, 7.636], [-0.003, 2.151, 9.109], [-4.073, 6.441, 9.162], [-0.076, 10.254, 9.195], [-0.103, 6.258, 9.205], [-4.136, 10.181, 9.299], [-1.968, 8.285, 9.677], [-3.538, 4.179, 9.997], [-8.251, 4.124, 10.229], [-1.016, 4.174, 10.278], [-6.036, 4.224, 11.693], [0.634, 6.352, 11.931], [2.246, 8.59, 11.952], [-4.232, 6.488, 12.054], [-6.122, 8.349, 12.045], [0.329, 1.994, 12.128], [-0.181, 10.386, 12.185], [-1.82, 8.009, 12.198], [-3.834, 10.334, 12.351], [-1.564, 4.269, 12.74], [-2.303, 2.1, 13.84], [-0.85, 6.42, 13.997], [-3.63, 5.001, 14.004], [0.591, 3.545, 14.06], [-6.644, 4.118, 14.066], [2.672, 7.462, 14.082], [-4.794, 8.538, 14.15], [-1.764, 9.409, 14.174], [0.5, 8.449, 15.391], [-5.75, 6.31, 15.398], [-0.436, 1.17, 15.456], [-4.658, 3.144, 15.499], [1.504, 5.443, 15.511], [-2.755, 7.33, 15.504], [-1.583, 4.256, 15.584], [-3.674, 10.535, 15.626], [0.509, 3.254, 17.109], [-6.749, 4.278, 17.132], [-3.69, 5.287, 17.129], [-2.593, 2.162, 17.088], [2.56, 7.422, 17.139], [-4.72, 8.421, 17.14], [-1.58, 9.444, 17.144], [-0.578, 6.378, 17.12], [-0.538, 1.164, 18.661], [-3.663, 10.502, 18.724], [-4.698, 3.224, 18.672], [0.489, 8.429, 18.649], [1.527, 5.319, 18.679], [-5.741, 6.358, 18.627], [-2.631, 7.394, 18.687], [-1.584, 4.276, 18.691], [0.492, 3.238, 20.261], [-6.776, 4.278, 20.271], [-3.662, 5.31, 20.271], [-2.622, 2.192, 20.249], [2.567, 7.394, 20.281], [-4.705, 8.43, 20.27], [-1.587, 9.463, 20.292], [-0.554, 6.349, 20.274]]}, "structure_relaxed_in_r2scan": {"lattice_angstrom": [[4.154, 8.308, 0.0], [-8.308, 4.154, 0.0], [0.853, 2.947, 39.039]], "species": ["Sc", "Sc", "Sc", "Sc", "Sc", "Sc", "Sc", "Sc", "Rh", "Rh", "Rh", "Rh", "Rh", "Rh", "Rh", "Rh", "Sc", "Sc", "Sc", "Sc", "Sc", "Sc", "Sc", "Sc", "As", "As", "As", "As", "As", "As", "Sc", "In", "In", "In", "In", "In", "As", "As", "As", "As", "As", "Ga", "Ga", "Ga", "Ga", "Ga", "As", "As", "As", "As", "As", "In", "In", "In", "In", "In", "As", "As", "As", "As", "As", "Ga", "Ga", "Ga", "Ga", "Ga", "As", "As", "As", "As", "As", "In", "In", "In", "In", "In", "As", "As", "As", "As", "As", "Ga", "Ga", "Ga", "Ga", "Ga", "As", "As", "As", "As", "As", "In", "In", "In", "In", "In", "As", "As", "As", "As", "As", "Sc", "Ga", "Ga", "Ga", "As", "Sc", "As", "Sc", "As", "Sc", "Sc", "As", "Sc", "Ga", "Rh", "Rh", "Rh", "Rh", "Rh", "Rh", "Rh", "Rh", "Sc", "Sc", "Sc", "Sc", "Sc", "Sc", "Sc", "Sc", "Rh", "Rh", "Rh", "Rh", "Rh", "Rh", "Rh", "Rh", "Sc", "Sc", "Sc", "Sc", "Sc", "Sc", "Sc", "Sc", "Rh", "Rh", "Rh", "Rh", "Rh", "Rh", "Rh", "Rh"], "cartesian_positions_angstrom": [[-6.587, 3.411, -17.277], [-2.443, 1.319, -17.203], [0.68, 2.382, -17.181], [-1.394, 8.6, -17.216], [2.746, 6.516, -17.193], [-0.361, 5.476, -17.209], [-3.471, 4.442, -17.142], [-4.511, 7.568, -17.149], [-0.363, 0.294, -15.648], [0.657, 7.545, -15.658], [-4.492, 2.366, -15.6], [-5.523, 5.51, -15.659], [-1.43, 3.383, -15.6], [-3.468, 9.638, -15.62], [-2.45, 6.53, -15.594], [1.718, 4.455, -15.653], [-6.549, 3.457, -14.192], [1.706, 9.497, -14.032], [0.66, 2.253, -13.969], [-1.361, 8.659, -14.065], [-0.414, 5.459, -14.048], [2.799, 6.642, -13.962], [-3.577, 4.387, -13.839], [-4.455, 7.579, -13.883], [-2.356, 6.552, -12.687], [-1.501, 3.206, -12.638], [-3.271, 9.927, -12.522], [1.703, 4.478, -13.012], [-5.863, 5.101, -12.187], [1.874, 7.998, -11.664], [-3.838, 12.08, -11.0], [-6.13, 6.93, -10.221], [-2.092, 2.015, -10.316], [1.996, 5.67, -10.221], [-2.076, 9.523, -10.088], [-2.058, 6.752, -10.066], [0.046, 2.024, -8.736], [-4.167, 10.46, -8.659], [-4.16, 2.125, -8.71], [-4.162, 6.234, -8.604], [0.008, 6.179, -8.59], [-4.167, 4.161, -7.293], [-4.125, 8.3, -7.252], [0.026, 0.026, -7.261], [-0.043, 4.112, -7.278], [0.075, 8.33, -7.316], [-6.216, 4.153, -5.905], [2.067, 4.152, -5.926], [2.105, 8.316, -5.907], [-2.101, 4.136, -5.911], [-2.026, 8.327, -5.928], [-2.077, 10.385, -4.323], [-6.231, 6.231, -4.323], [2.077, 6.231, -4.323], [-2.077, 2.077, -4.323], [-2.077, 6.231, -4.323], [-4.154, 2.077, -2.726], [-4.154, 6.231, -2.726], [-4.154, 10.385, -2.726], [0.0, 2.077, -2.726], [0.0, 6.231, -2.726], [-4.154, 4.154, -1.363], [-4.154, 8.308, -1.363], [0.0, 0.0, -1.363], [0.0, 4.154, -1.363], [0.0, 8.308, -1.363], [-6.231, 4.154, 0.0], [2.077, 4.154, 0.0], [2.077, 8.308, 0.0], [-2.077, 4.154, 0.0], [-2.077, 8.308, 0.0], [-2.077, 10.385, 1.597], [-6.231, 6.231, 1.597], [2.077, 6.231, 1.597], [-2.077, 2.077, 1.597], [-2.077, 6.231, 1.597], [-4.154, 2.077, 3.195], [-4.154, 6.231, 3.195], [-4.154, 10.385, 3.195], [0.0, 2.077, 3.195], [0.0, 6.231, 3.195], [-4.154, 4.154, 4.557], [-4.154, 8.308, 4.557], [0.0, 0.0, 4.557], [0.0, 4.154, 4.557], [0.0, 8.308, 4.557], [-6.228, 4.269, 5.913], [2.078, 4.188, 5.913], [2.081, 8.221, 5.94], [-2.086, 4.026, 5.912], [-2.076, 8.358, 5.955], [-2.08, 6.124, 7.398], [-2.128, 10.565, 7.505], [-6.158, 6.336, 7.572], [-2.16, 1.94, 7.573], [2.066, 6.173, 7.635], [-0.002, 2.14, 9.086], [-4.069, 6.444, 9.171], [-0.086, 10.271, 9.19], [-0.076, 6.276, 9.195], [-4.136, 10.18, 9.269], [-1.976, 8.281, 9.649], [-3.512, 4.185, 10.086], [-8.287, 4.112, 10.221], [-0.968, 4.183, 10.242], [-6.126, 4.174, 11.656], [0.648, 6.376, 11.961], [2.212, 8.616, 11.92], [-4.287, 6.409, 12.072], [-6.142, 8.32, 12.035], [0.328, 2.002, 12.116], [-0.186, 10.385, 12.159], [-1.832, 8.012, 12.17], [-3.81, 10.313, 12.367], [-1.558, 4.274, 12.713], [-2.261, 2.079, 13.804], [-0.866, 6.444, 13.99], [-3.604, 4.998, 14.034], [0.632, 3.528, 14.074], [-6.639, 4.144, 14.072], [2.663, 7.46, 14.065], [-4.82, 8.54, 14.149], [-1.773, 9.392, 14.168], [0.504, 8.455, 15.343], [-5.739, 6.316, 15.388], [-0.437, 1.175, 15.441], [-4.647, 3.128, 15.465], [1.489, 5.457, 15.491], [-2.77, 7.338, 15.49], [-1.567, 4.251, 15.556], [-3.677, 10.543, 15.607], [0.501, 3.247, 17.102], [-6.748, 4.276, 17.122], [-3.684, 5.296, 17.112], [-2.597, 2.168, 17.075], [2.564, 7.415, 17.126], [-4.72, 8.438, 17.139], [-1.584, 9.455, 17.142], [-0.573, 6.38, 17.111], [-0.545, 1.161, 18.648], [-3.663, 10.506, 18.716], [-4.694, 3.229, 18.653], [0.496, 8.43, 18.628], [1.526, 5.318, 18.672], [-5.741, 6.362, 18.613], [-2.625, 7.395, 18.682], [-1.587, 4.274, 18.68], [0.485, 3.237, 20.233], [-6.774, 4.282, 20.247], [-3.659, 5.322, 20.248], [-2.628, 2.194, 20.224], [2.569, 7.39, 20.266], [-4.697, 8.428, 20.251], [-1.578, 9.465, 20.275], [-0.552, 6.352, 20.265]]}}, {"contact_face": "(110)", "contact_strains_percent": [2.3, -3.5], "area_angstrom2": 86.3, "formula": "As45Ga20In20Rh29Sc38", "electron_barrier_eV": -0.38, "hole_barrier_eV": 0.9, "interface_energy_J_per_m2": 0.31, "depth_of_the_deepest_atom_whose_bonding_differs_from_the_bulks_angstrom": 4.7, "k_mesh": [4, 4, 1], "largest_force_eV_per_angstrom": 0.091, "relaxation_settled": true, "thickest_mixed_layer_angstrom": 4.1, "contact_atoms": 67, "contact_atoms_over_3.6_angstrom_from_the_semiconductors": 30, "structure_from_the_learned_potential": {"lattice_angstrom": [[4.154, 8.308, 0.0], [-8.308, 4.154, 0.0], [0.509, 2.506, 37.723]], "species": ["Sc", "Sc", "Sc", "Sc", "Sc", "Sc", "Rh", "Rh", "Rh", "Rh", "Rh", "Rh", "Sc", "Sc", "Rh", "As", "Sc", "Sc", "Sc", "Rh", "As", "As", "Sc", "As", "As", "In", "In", "In", "In", "In", "As", "Sc", "As", "Sc", "As", "As", "As", "Ga", "Ga", "Ga", "Ga", "Ga", "As", "As", "As", "As", "As", "In", "In", "In", "In", "In", "As", "As", "As", "As", "As", "Ga", "Ga", "Ga", "Ga", "Ga", "As", "As", "As", "As", "As", "In", "In", "In", "In", "In", "As", "As", "As", "As", "As", "Ga", "Ga", "Ga", "Ga", "Ga", "As", "As", "As", "As", "As", "In", "In", "In", "In", "In", "As", "As", "As", "As", "As", "Ga", "Sc", "Ga", "Ga", "Ga", "As", "Sc", "Ga", "Sc", "Rh", "Rh", "Sc", "As", "Rh", "Sc", "Sc", "As", "As", "As", "Sc", "Rh", "Sc", "Rh", "Rh", "Sc", "Rh", "Rh", "Sc", "Sc", "Rh", "Sc", "Sc", "Sc", "Sc", "Sc", "Sc", "Sc", "Rh", "Rh", "Rh", "Rh", "Rh", "Rh", "Sc", "Sc", "Sc", "Sc", "Sc", "Sc", "Rh", "Rh", "Rh", "Rh", "Rh", "Rh"], "cartesian_positions_angstrom": [[1.108, 4.829, -15.699], [-6.556, 3.464, -15.619], [-1.7, 6.276, -15.617], [-1.026, 0.737, -15.604], [-4.492, 7.657, -15.664], [-3.775, 2.117, -15.52], [0.698, 7.696, -15.588], [-4.113, 4.93, -15.541], [-4.803, 10.378, -15.608], [-2.048, 9.042, -15.578], [-6.868, 6.258, -15.56], [-1.359, 3.494, -15.48], [2.018, 6.904, -13.437], [-5.673, 5.184, -13.231], [-2.383, 1.481, -13.232], [-0.164, 5.27, -13.262], [0.053, 2.619, -13.258], [-3.447, 9.725, -13.286], [-2.661, 4.268, -13.134], [-5.857, 8.3, -13.322], [-4.002, 12.384, -13.078], [-4.923, 2.543, -12.987], [-0.892, 7.977, -13.099], [-3.545, 6.87, -13.153], [1.069, 8.231, -11.299], [-6.213, 6.774, -10.737], [-2.077, 2.713, -10.655], [2.306, 5.502, -10.722], [-1.857, 9.262, -10.53], [-1.985, 5.93, -10.457], [-4.054, 10.505, -8.829], [-6.277, 4.179, -9.078], [-0.003, 1.976, -8.808], [2.128, 8.214, -8.932], [-4.141, 2.143, -8.812], [-4.209, 6.248, -8.829], [0.176, 6.154, -8.782], [-3.973, 4.218, -7.336], [-4.202, 8.328, -7.406], [-0.002, 0.014, -7.034], [0.081, 4.119, -7.366], [-0.238, 8.266, -7.383], [-6.135, 4.16, -5.947], [2.1, 4.147, -5.957], [1.948, 8.312, -5.941], [-1.981, 4.148, -5.955], [-2.176, 8.312, -5.955], [-2.077, 10.385, -4.323], [-6.231, 6.231, -4.323], [2.077, 6.231, -4.323], [-2.077, 2.077, -4.323], [-2.077, 6.231, -4.323], [-4.154, 2.077, -2.726], [-4.154, 6.231, -2.726], [-4.154, 10.385, -2.726], [0.0, 2.077, -2.726], [0.0, 6.231, -2.726], [-4.154, 4.154, -1.363], [-4.154, 8.308, -1.363], [0.0, 0.0, -1.363], [0.0, 4.154, -1.363], [0.0, 8.308, -1.363], [-6.231, 4.154, 0.0], [2.077, 4.154, 0.0], [2.077, 8.308, 0.0], [-2.077, 4.154, 0.0], [-2.077, 8.308, 0.0], [-2.077, 10.385, 1.597], [-6.231, 6.231, 1.597], [2.077, 6.231, 1.597], [-2.077, 2.077, 1.597], [-2.077, 6.231, 1.597], [-4.154, 2.077, 3.195], [-4.154, 6.231, 3.195], [-4.154, 10.385, 3.195], [0.0, 2.077, 3.195], [0.0, 6.231, 3.195], [-4.154, 4.154, 4.557], [-4.154, 8.308, 4.557], [0.0, 0.0, 4.557], [0.0, 4.154, 4.557], [0.0, 8.308, 4.557], [-6.234, 4.046, 5.94], [2.073, 4.192, 5.93], [2.078, 8.326, 5.958], [-2.081, 4.118, 5.944], [-2.073, 8.362, 5.937], [-1.968, 6.245, 7.419], [-6.318, 6.189, 7.36], [2.118, 6.259, 7.562], [-2.182, 2.081, 7.583], [-2.177, 10.343, 7.666], [0.009, 2.075, 9.06], [-4.185, 6.393, 8.952], [0.053, 6.235, 9.24], [-0.078, 10.238, 9.234], [-4.252, 10.317, 9.384], [-4.3, 4.218, 10.107], [-2.172, 6.485, 10.819], [0.437, 4.062, 10.521], [-8.248, 4.245, 10.486], [-4.737, 8.12, 10.824], [-2.107, 3.711, 11.219], [1.029, 6.58, 11.833], [-6.166, 4.408, 11.672], [0.544, 9.768, 11.904], [-1.084, 5.316, 12.947], [1.877, 4.303, 12.653], [-4.086, 10.105, 12.765], [2.79, 8.4, 12.671], [-3.569, 7.426, 13.001], [-0.373, 2.687, 13.005], [-3.695, 4.532, 13.194], [-1.068, 7.807, 13.094], [-1.532, 10.804, 13.14], [-5.88, 6.156, 13.402], [0.525, 5.305, 15.117], [2.95, 6.698, 15.057], [-7.043, 3.96, 15.137], [-1.914, 3.793, 15.327], [-2.608, 9.439, 15.174], [-4.984, 8.156, 15.282], [0.888, 2.544, 15.35], [0.143, 8.139, 15.301], [-2.219, 6.594, 15.334], [-1.596, 1.087, 15.328], [-4.655, 5.366, 15.498], [-4.291, 2.491, 15.442], [-1.221, 8.726, 17.574], [-3.248, 4.604, 17.658], [-3.955, 10.176, 17.428], [-6.049, 6.015, 17.639], [1.566, 7.321, 17.511], [-0.508, 3.239, 17.574], [-2.922, 1.793, 17.606], [-0.835, 5.983, 17.567], [-5.71, 3.236, 17.528], [-3.615, 7.388, 17.588], [-0.146, 0.458, 17.487], [1.901, 4.609, 17.534], [-2.236, 6.684, 19.906], [-4.313, 2.543, 19.864], [-4.986, 8.101, 19.828], [-7.082, 3.897, 19.805], [0.532, 5.294, 19.842], [-1.53, 1.137, 19.82], [0.186, 8.07, 19.861], [-1.882, 3.918, 19.882], [-2.572, 9.461, 19.813], [-4.655, 5.319, 19.9], [2.967, 6.684, 19.748], [0.888, 2.532, 19.912]]}, "structure_relaxed_in_r2scan": {"lattice_angstrom": [[4.154, 8.308, 0.0], [-8.308, 4.154, 0.0], [0.533, 2.498, 37.683]], "species": ["Sc", "Sc", "Sc", "Sc", "Sc", "Sc", "Rh", "Rh", "Rh", "Rh", "Rh", "Rh", "Sc", "Sc", "Rh", "As", "Sc", "Sc", "Sc", "Rh", "As", "As", "Sc", "As", "As", "In", "In", "In", "In", "In", "As", "Sc", "As", "Sc", "As", "As", "As", "Ga", "Ga", "Ga", "Ga", "Ga", "As", "As", "As", "As", "As", "In", "In", "In", "In", "In", "As", "As", "As", "As", "As", "Ga", "Ga", "Ga", "Ga", "Ga", "As", "As", "As", "As", "As", "In", "In", "In", "In", "In", "As", "As", "As", "As", "As", "Ga", "Ga", "Ga", "Ga", "Ga", "As", "As", "As", "As", "As", "In", "In", "In", "In", "In", "As", "As", "As", "As", "As", "Ga", "Sc", "Ga", "Ga", "Ga", "As", "Sc", "Ga", "Sc", "Rh", "Rh", "Sc", "As", "Rh", "Sc", "Sc", "As", "As", "As", "Sc", "Rh", "Sc", "Rh", "Rh", "Sc", "Rh", "Rh", "Sc", "Sc", "Rh", "Sc", "Sc", "Sc", "Sc", "Sc", "Sc", "Sc", "Rh", "Rh", "Rh", "Rh", "Rh", "Rh", "Sc", "Sc", "Sc", "Sc", "Sc", "Sc", "Rh", "Rh", "Rh", "Rh", "Rh", "Rh"], "cartesian_positions_angstrom": [[1.065, 4.783, -15.587], [-6.582, 3.413, -15.512], [-1.733, 6.199, -15.523], [-1.016, 0.674, -15.468], [-4.477, 7.584, -15.535], [-3.832, 2.065, -15.389], [0.693, 7.631, -15.557], [-4.148, 4.835, -15.572], [-4.824, 10.318, -15.594], [-2.088, 8.979, -15.611], [-6.891, 6.206, -15.507], [-1.374, 3.435, -15.442], [2.099, 6.856, -13.398], [-5.608, 5.27, -13.275], [-2.382, 1.552, -13.112], [-0.116, 5.241, -13.086], [0.021, 2.567, -13.14], [-3.341, 9.721, -13.242], [-2.635, 4.349, -13.057], [-5.845, 8.24, -13.174], [-3.882, 12.316, -12.748], [-4.889, 2.591, -12.82], [-0.821, 7.909, -13.175], [-3.486, 6.983, -12.905], [1.067, 8.206, -11.317], [-6.121, 6.521, -10.537], [-2.134, 2.715, -10.55], [2.332, 5.389, -10.658], [-1.921, 8.757, -10.476], [-1.99, 5.777, -10.321], [-4.083, 10.552, -8.752], [-6.379, 3.386, -10.53], [-0.026, 2.04, -8.796], [2.093, 8.218, -8.949], [-4.238, 2.167, -8.825], [-4.137, 6.323, -8.714], [0.174, 6.165, -8.706], [-4.136, 4.219, -7.357], [-4.204, 8.403, -7.378], [0.108, 0.061, -7.175], [0.014, 4.121, -7.311], [-0.214, 8.33, -7.292], [-6.154, 4.164, -5.888], [2.08, 4.153, -5.933], [2.008, 8.328, -5.945], [-2.075, 4.154, -5.941], [-2.19, 8.327, -5.909], [-2.077, 10.385, -4.323], [-6.231, 6.231, -4.323], [2.077, 6.231, -4.323], [-2.077, 2.077, -4.323], [-2.077, 6.231, -4.323], [-4.154, 2.077, -2.726], [-4.154, 6.231, -2.726], [-4.154, 10.385, -2.726], [0.0, 2.077, -2.726], [0.0, 6.231, -2.726], [-4.154, 4.154, -1.363], [-4.154, 8.308, -1.363], [0.0, 0.0, -1.363], [0.0, 4.154, -1.363], [0.0, 8.308, -1.363], [-6.231, 4.154, 0.0], [2.077, 4.154, 0.0], [2.077, 8.308, 0.0], [-2.077, 4.154, 0.0], [-2.077, 8.308, 0.0], [-2.077, 10.385, 1.597], [-6.231, 6.231, 1.597], [2.077, 6.231, 1.597], [-2.077, 2.077, 1.597], [-2.077, 6.231, 1.597], [-4.154, 2.077, 3.195], [-4.154, 6.231, 3.195], [-4.154, 10.385, 3.195], [0.0, 2.077, 3.195], [0.0, 6.231, 3.195], [-4.154, 4.154, 4.557], [-4.154, 8.308, 4.557], [0.0, 0.0, 4.557], [0.0, 4.154, 4.557], [0.0, 8.308, 4.557], [-6.227, 4.058, 5.902], [2.075, 4.226, 5.906], [2.075, 8.329, 5.932], [-2.079, 4.163, 5.923], [-2.07, 8.331, 5.917], [-1.971, 6.252, 7.495], [-6.263, 6.21, 7.329], [2.098, 6.282, 7.58], [-2.141, 2.107, 7.54], [-2.18, 10.341, 7.609], [0.053, 2.13, 8.972], [-4.194, 6.486, 8.983], [0.055, 6.31, 9.28], [-0.065, 10.32, 9.128], [-4.22, 10.341, 9.298], [-4.257, 4.274, 10.081], [-2.183, 6.604, 10.883], [0.525, 4.077, 10.477], [-8.22, 4.28, 10.364], [-4.679, 8.257, 10.862], [-2.07, 3.851, 11.211], [0.933, 6.613, 11.972], [-6.178, 4.416, 11.617], [0.45, 9.889, 11.789], [-1.189, 5.429, 13.056], [1.893, 4.321, 12.596], [-4.278, 10.282, 12.983], [2.705, 8.565, 12.32], [-3.634, 7.379, 13.041], [-0.471, 2.8, 13.061], [-3.738, 4.551, 13.222], [-1.139, 7.94, 13.194], [-1.607, 10.834, 13.155], [-5.955, 6.162, 13.378], [0.539, 5.274, 15.211], [3.026, 6.614, 15.377], [-7.0, 3.923, 15.255], [-1.926, 3.74, 15.339], [-2.567, 9.357, 15.184], [-4.991, 8.106, 15.33], [0.892, 2.498, 15.355], [0.165, 8.051, 15.353], [-2.232, 6.555, 15.403], [-1.598, 0.918, 15.212], [-4.657, 5.38, 15.496], [-4.259, 2.405, 15.43], [-1.197, 8.677, 17.618], [-3.25, 4.533, 17.684], [-3.923, 10.112, 17.565], [-6.044, 5.972, 17.67], [1.578, 7.28, 17.613], [-0.53, 3.159, 17.592], [-2.905, 1.727, 17.604], [-0.837, 5.911, 17.608], [-5.682, 3.186, 17.553], [-3.611, 7.345, 17.618], [-0.143, 0.407, 17.528], [1.9, 4.548, 17.579], [-2.233, 6.61, 19.927], [-4.301, 2.476, 19.891], [-4.992, 8.024, 19.872], [-7.071, 3.857, 19.844], [0.523, 5.216, 19.89], [-1.532, 1.095, 19.861], [0.189, 7.997, 19.894], [-1.874, 3.861, 19.95], [-2.564, 9.392, 19.862], [-4.653, 5.248, 19.914], [2.971, 6.615, 19.847], [0.882, 2.478, 19.924]]}}, {"contact_face": "(210)", "contact_strains_percent": [5.7, -5.5], "area_angstrom2": 69.0, "formula": "As35Ga16In16Rh22Sc28", "electron_barrier_eV": -0.5, "hole_barrier_eV": 1.02, "interface_energy_J_per_m2": 0.3, "rough_electron_barriers_at_the_semiconductors_upper_and_lower_faces_from_the_field_in_its_middle_eV": [-0.41, -0.6], "depth_of_the_deepest_atom_whose_bonding_differs_from_the_bulks_angstrom": 4.6, "k_mesh": [4, 4, 1], "largest_force_eV_per_angstrom": 0.065, "relaxation_settled": true, "thickest_mixed_layer_angstrom": 4.2, "contact_atoms": 50, "contact_atoms_over_3.6_angstrom_from_the_semiconductors": 23, "structure_from_the_learned_potential": {"lattice_angstrom": [[-8.308, 0.0, 0.0], [-4.154, -8.308, 0.0], [0.304, 1.654, 36.756]], "species": ["Sc", "Sc", "Sc", "Rh", "Rh", "Rh", "Sc", "Sc", "Sc", "Rh", "As", "Rh", "Sc", "In", "Sc", "As", "As", "Sc", "In", "In", "In", "Sc", "As", "As", "As", "As", "Ga", "Ga", "Ga", "Ga", "As", "As", "As", "As", "In", "In", "In", "In", "As", "As", "As", "As", "Ga", "Ga", "Ga", "Ga", "As", "As", "As", "As", "In", "In", "In", "In", "As", "As", "As", "As", "Ga", "Ga", "Ga", "Ga", "As", "As", "As", "As", "In", "In", "In", "In", "As", "As", "As", "As", "Ga", "Ga", "Ga", "Sc", "Ga", "As", "As", "As", "Sc", "Sc", "As", "Rh", "Rh", "Sc", "Sc", "Sc", "Rh", "Rh", "Rh", "Sc", "Sc", "Sc", "Rh", "Rh", "Rh", "Sc", "Sc", "Sc", "Rh", "Rh", "Rh", "Sc", "Sc", "Sc", "Rh", "Rh", "Rh", "Sc", "Sc", "Sc", "Rh", "Rh", "Rh"], "cartesian_positions_angstrom": [[-4.525, -6.729, -15.514], [-5.774, -3.906, -15.44], [-7.23, -1.168, -15.396], [-7.27, -6.189, -14.811], [-1.655, -0.624, -14.711], [-8.535, -3.358, -14.574], [-9.897, -5.565, -14.116], [-4.476, -0.024, -13.988], [-2.915, -2.709, -13.748], [-11.502, -7.607, -13.368], [-4.212, -5.113, -13.306], [-5.848, -2.241, -13.261], [-6.902, -4.679, -12.706], [-6.012, -7.576, -12.436], [-8.199, -1.564, -12.251], [-9.39, -3.956, -11.882], [-5.748, -0.1, -11.58], [-11.002, -5.959, -11.112], [-5.934, -2.998, -10.496], [-2.196, -1.602, -10.38], [-6.282, -5.971, -10.064], [-6.188, -0.136, -8.986], [-8.217, -2.04, -8.858], [-8.588, -6.208, -8.809], [-4.021, -6.277, -8.73], [-4.15, -2.079, -8.657], [-8.332, -4.156, -7.376], [-4.1, -4.2, -7.258], [-4.051, 0.16, -7.253], [-0.115, -0.022, -7.303], [-2.038, -4.139, -5.929], [-6.238, -4.162, -5.984], [-6.244, -0.011, -5.96], [-2.072, -0.001, -5.899], [-10.385, -6.231, -4.323], [-6.231, -6.231, -4.323], [-6.231, -2.077, -4.323], [-2.077, -2.077, -4.323], [-8.308, -6.231, -2.726], [-4.154, -6.231, -2.726], [-4.154, -2.077, -2.726], [-8.308, -2.077, -2.726], [-8.308, -4.154, -1.363], [-4.154, -4.154, -1.363], [-4.154, 0.0, -1.363], [0.0, 0.0, -1.363], [-2.077, -4.154, 0.0], [-6.231, -4.154, 0.0], [-6.231, 0.0, 0.0], [-2.077, 0.0, 0.0], [-10.385, -6.231, 1.597], [-6.231, -6.231, 1.597], [-6.231, -2.077, 1.597], [-2.077, -2.077, 1.597], [-8.308, -6.231, 3.195], [-4.154, -6.231, 3.195], [-4.154, -2.077, 3.195], [-8.308, -2.077, 3.195], [-8.308, -4.154, 4.557], [-4.154, -4.154, 4.557], [-4.154, 0.0, 4.557], [0.0, 0.0, 4.557], [-2.053, -4.176, 5.947], [-6.256, -4.188, 5.977], [-6.228, 0.049, 5.927], [-2.084, -0.052, 5.916], [-6.272, -2.035, 7.466], [-6.26, -6.328, 7.516], [-2.148, -2.111, 7.527], [-10.364, -6.216, 7.579], [-4.195, -6.302, 9.104], [-4.238, -1.967, 9.141], [-8.289, -6.359, 9.274], [-8.284, -1.875, 9.249], [-8.119, -4.148, 10.23], [-4.286, -4.157, 10.25], [-11.782, -8.104, 10.667], [-2.402, -1.494, 11.012], [-9.594, -7.14, 11.4], [-2.102, -4.211, 11.506], [-6.137, -4.216, 11.991], [-0.73, -0.187, 12.718], [-7.08, -6.664, 12.804], [-8.417, -2.981, 12.867], [-4.177, -0.746, 12.879], [-9.701, -5.56, 13.45], [-2.899, -2.976, 13.524], [-10.742, -7.934, 13.998], [-4.108, -5.229, 13.996], [-5.532, -2.494, 14.242], [-6.98, -4.616, 14.786], [-5.436, -7.298, 14.921], [-8.17, -1.684, 14.978], [-2.735, -1.127, 15.402], [-9.693, -3.931, 15.619], [-8.318, -6.744, 15.655], [-5.525, -0.662, 16.357], [-11.032, -6.204, 16.222], [-4.119, -3.428, 16.251], [-8.244, -0.07, 17.06], [-5.495, -5.61, 16.978], [-6.906, -2.883, 17.057], [-6.886, -7.85, 17.715], [-8.322, -5.087, 17.743], [-1.387, -2.274, 17.728], [-9.679, -7.298, 18.496], [-2.747, -4.503, 18.434], [-4.083, -1.728, 18.446], [-4.122, -6.729, 19.144], [-5.503, -3.941, 19.148], [-6.882, -1.187, 19.226], [-6.919, -6.19, 19.842], [-8.28, -3.375, 19.865], [-1.352, -0.638, 19.945], [-9.711, -5.608, 20.604], [-2.722, -2.801, 20.691], [-4.077, -0.069, 20.715]]}, "structure_relaxed_in_r2scan": {"lattice_angstrom": [[-8.308, 0.0, 0.0], [-4.154, -8.308, 0.0], [0.309, 1.614, 36.819]], "species": ["Sc", "Sc", "Sc", "Rh", "Rh", "Rh", "Sc", "Sc", "Sc", "Rh", "As", "Rh", "Sc", "In", "Sc", "As", "As", "Sc", "In", "In", "In", "Sc", "As", "As", "As", "As", "Ga", "Ga", "Ga", "Ga", "As", "As", "As", "As", "In", "In", "In", "In", "As", "As", "As", "As", "Ga", "Ga", "Ga", "Ga", "As", "As", "As", "As", "In", "In", "In", "In", "As", "As", "As", "As", "Ga", "Ga", "Ga", "Ga", "As", "As", "As", "As", "In", "In", "In", "In", "As", "As", "As", "As", "Ga", "Ga", "Ga", "Sc", "Ga", "As", "As", "As", "Sc", "Sc", "As", "Rh", "Rh", "Sc", "Sc", "Sc", "Rh", "Rh", "Rh", "Sc", "Sc", "Sc", "Rh", "Rh", "Rh", "Sc", "Sc", "Sc", "Rh", "Rh", "Rh", "Sc", "Sc", "Sc", "Rh", "Rh", "Rh", "Sc", "Sc", "Sc", "Rh", "Rh", "Rh"], "cartesian_positions_angstrom": [[-4.548, -6.715, -15.529], [-5.777, -3.902, -15.449], [-7.246, -1.156, -15.414], [-7.288, -6.162, -14.85], [-1.697, -0.631, -14.733], [-8.568, -3.35, -14.592], [-9.917, -5.555, -14.146], [-4.456, 0.009, -13.996], [-2.982, -2.745, -13.768], [-11.503, -7.62, -13.39], [-4.23, -5.201, -13.295], [-5.86, -2.203, -13.327], [-6.924, -4.704, -12.714], [-5.962, -7.572, -12.467], [-8.203, -1.596, -12.233], [-9.419, -3.961, -11.906], [-5.754, -0.093, -11.589], [-11.081, -5.936, -11.152], [-5.789, -2.987, -10.626], [-2.194, -1.585, -10.348], [-6.28, -5.977, -10.071], [-6.192, -0.103, -9.074], [-8.195, -2.037, -8.835], [-8.565, -6.232, -8.758], [-4.032, -6.282, -8.686], [-4.162, -2.077, -8.639], [-8.308, -4.148, -7.387], [-4.091, -4.196, -7.268], [-4.077, 0.14, -7.21], [-0.102, -0.046, -7.285], [-2.024, -4.136, -5.918], [-6.228, -4.165, -5.963], [-6.254, -0.006, -5.912], [-2.069, -0.002, -5.877], [-10.385, -6.231, -4.323], [-6.231, -6.231, -4.323], [-6.231, -2.077, -4.323], [-2.077, -2.077, -4.323], [-8.308, -6.231, -2.726], [-4.154, -6.231, -2.726], [-4.154, -2.077, -2.726], [-8.308, -2.077, -2.726], [-8.308, -4.154, -1.363], [-4.154, -4.154, -1.363], [-4.154, 0.0, -1.363], [0.0, 0.0, -1.363], [-2.077, -4.154, 0.0], [-6.231, -4.154, 0.0], [-6.231, 0.0, 0.0], [-2.077, 0.0, 0.0], [-10.385, -6.231, 1.597], [-6.231, -6.231, 1.597], [-6.231, -2.077, 1.597], [-2.077, -2.077, 1.597], [-8.308, -6.231, 3.195], [-4.154, -6.231, 3.195], [-4.154, -2.077, 3.195], [-8.308, -2.077, 3.195], [-8.308, -4.154, 4.557], [-4.154, -4.154, 4.557], [-4.154, 0.0, 4.557], [0.0, 0.0, 4.557], [-2.061, -4.158, 5.926], [-6.248, -4.178, 5.938], [-6.228, 0.064, 5.902], [-2.084, -0.029, 5.901], [-6.26, -2.03, 7.444], [-6.27, -6.294, 7.522], [-2.13, -2.091, 7.534], [-10.358, -6.195, 7.579], [-4.194, -6.259, 9.089], [-4.244, -1.904, 9.113], [-8.295, -6.333, 9.238], [-8.271, -1.852, 9.176], [-8.159, -4.11, 10.194], [-4.287, -4.103, 10.238], [-11.754, -8.073, 10.654], [-2.37, -1.5, 10.974], [-9.565, -7.144, 11.437], [-2.101, -4.178, 11.506], [-6.167, -4.194, 11.945], [-0.744, -0.171, 12.667], [-7.068, -6.674, 12.815], [-8.414, -2.965, 12.91], [-4.145, -0.763, 12.858], [-9.7, -5.565, 13.466], [-2.909, -2.998, 13.574], [-10.765, -7.965, 14.014], [-4.086, -5.248, 14.028], [-5.524, -2.499, 14.248], [-6.938, -4.636, 14.8], [-5.401, -7.34, 14.907], [-8.19, -1.711, 15.016], [-2.749, -1.145, 15.44], [-9.685, -3.956, 15.654], [-8.323, -6.769, 15.645], [-5.532, -0.678, 16.358], [-11.034, -6.23, 16.254], [-4.11, -3.447, 16.296], [-8.244, -0.082, 17.083], [-5.495, -5.642, 17.001], [-6.887, -2.891, 17.068], [-6.888, -7.865, 17.734], [-8.299, -5.1, 17.757], [-1.39, -2.286, 17.754], [-9.68, -7.32, 18.514], [-2.758, -4.53, 18.467], [-4.089, -1.746, 18.462], [-4.132, -6.753, 19.189], [-5.508, -3.97, 19.171], [-6.888, -1.209, 19.256], [-6.93, -6.222, 19.881], [-8.276, -3.402, 19.9], [-1.367, -0.667, 19.99], [-9.689, -5.644, 20.631], [-2.739, -2.836, 20.692], [-4.094, -0.09, 20.727]]}}, {"contact_face": "(100)", "contact_strains_percent": [-3.5, -3.5], "area_angstrom2": 86.3, "formula": "As45Ga20In20Rh36Sc44", "electron_barrier_eV": -0.19, "hole_barrier_eV": 0.71, "interface_energy_J_per_m2": 0.38, "k_mesh": [4, 4, 1], "largest_force_eV_per_angstrom": 0.075, "relaxation_settled": true, "thickest_mixed_layer_angstrom": 3.5, "contact_atoms": 80, "contact_atoms_over_3.6_angstrom_from_the_semiconductors": 43, "structure_from_the_learned_potential": {"lattice_angstrom": [[4.154, 8.308, 0.0], [-8.308, 4.154, 0.0], [-4.1, -2.516, 40.31]], "species": ["Rh", "Rh", "Rh", "Rh", "Rh", "Rh", "Rh", "Rh", "Rh", "Sc", "As", "Sc", "Sc", "Sc", "Sc", "Sc", "Sc", "Sc", "As", "As", "As", "As", "Sc", "In", "In", "Sc", "In", "In", "In", "As", "As", "As", "As", "As", "Ga", "Ga", "Ga", "Ga", "Ga", "As", "As", "As", "As", "As", "In", "In", "In", "In", "In", "As", "As", "As", "As", "As", "Ga", "Ga", "Ga", "Ga", "Ga", "As", "As", "As", "As", "As", "In", "In", "In", "In", "In", "As", "As", "As", "As", "As", "Ga", "Ga", "Ga", "Ga", "Ga", "As", "As", "As", "As", "As", "In", "In", "In", "In", "In", "As", "As", "As", "As", "As", "Ga", "Ga", "Ga", "Ga", "Ga", "Sc", "Sc", "As", "Sc", "Sc", "Sc", "Sc", "Sc", "As", "As", "As", "As", "Rh", "Rh", "Rh", "Rh", "Rh", "Rh", "Rh", "Rh", "Rh", "Sc", "Sc", "Sc", "Sc", "Sc", "Sc", "Sc", "Sc", "Sc", "Rh", "Rh", "Rh", "Rh", "Rh", "Rh", "Rh", "Rh", "Rh", "Sc", "Sc", "Sc", "Sc", "Sc", "Sc", "Sc", "Sc", "Sc", "Rh", "Rh", "Rh", "Rh", "Rh", "Rh", "Rh", "Rh", "Rh", "Sc", "Sc", "Sc", "Sc", "Sc", "Sc", "Sc", "Sc", "Sc"], "cartesian_positions_angstrom": [[-2.086, 5.956, -15.584], [-3.472, 3.18, -15.623], [0.738, 4.553, -15.547], [-0.677, 8.606, -15.511], [-6.265, 4.582, -15.557], [-4.827, 7.282, -15.477], [-3.44, 10.052, -15.514], [2.152, 7.274, -15.505], [-0.593, 1.788, -15.578], [-1.426, 3.952, -14.084], [-5.374, 9.378, -14.078], [-1.41, 10.744, -14.09], [1.458, 9.412, -14.154], [-4.294, 5.159, -13.91], [-2.761, 7.851, -13.787], [1.44, 2.782, -13.662], [4.191, 7.979, -13.739], [0.441, 6.381, -13.509], [-0.978, 1.978, -12.294], [-0.518, 8.762, -12.52], [-2.258, 5.41, -11.999], [-6.119, 3.898, -11.843], [-3.614, 2.931, -11.455], [2.021, 6.376, -10.594], [-5.996, 6.472, -10.653], [-0.231, 4.102, -10.617], [-2.164, 7.034, -9.912], [-2.108, 9.892, -10.134], [2.395, 9.163, -9.928], [0.041, 6.163, -8.67], [-3.999, 2.122, -8.794], [-4.276, 10.342, -8.721], [0.247, 2.108, -8.691], [-4.283, 6.264, -8.628], [-4.145, 4.173, -7.328], [-4.231, 8.326, -7.274], [0.073, -0.061, -7.307], [-0.024, 4.124, -7.225], [0.033, 8.322, -7.301], [-6.195, 4.132, -5.932], [2.05, 4.163, -5.889], [2.119, 8.32, -5.954], [-2.11, 4.149, -5.927], [-2.081, 8.316, -5.964], [-2.077, 10.385, -4.323], [-6.231, 6.231, -4.323], [2.077, 6.231, -4.323], [-2.077, 2.077, -4.323], [-2.077, 6.231, -4.323], [-4.154, 2.077, -2.726], [-4.154, 6.231, -2.726], [-4.154, 10.385, -2.726], [0.0, 2.077, -2.726], [0.0, 6.231, -2.726], [-4.154, 4.154, -1.363], [-4.154, 8.308, -1.363], [0.0, 0.0, -1.363], [0.0, 4.154, -1.363], [0.0, 8.308, -1.363], [-6.231, 4.154, 0.0], [2.077, 4.154, 0.0], [2.077, 8.308, 0.0], [-2.077, 4.154, 0.0], [-2.077, 8.308, 0.0], [-2.077, 10.385, 1.597], [-6.231, 6.231, 1.597], [2.077, 6.231, 1.597], [-2.077, 2.077, 1.597], [-2.077, 6.231, 1.597], [-4.154, 2.077, 3.195], [-4.154, 6.231, 3.195], [-4.154, 10.385, 3.195], [0.0, 2.077, 3.195], [0.0, 6.231, 3.195], [-4.154, 4.154, 4.557], [-4.154, 8.308, 4.557], [0.0, 0.0, 4.557], [0.0, 4.154, 4.557], [0.0, 8.308, 4.557], [-6.247, 4.115, 5.946], [2.074, 4.238, 5.934], [2.109, 8.295, 5.985], [-2.08, 4.053, 5.9], [-2.073, 8.378, 5.946], [-2.12, 6.191, 7.332], [-6.426, 6.267, 7.399], [-2.043, 2.046, 7.603], [2.3, 6.268, 7.637], [-2.049, 10.405, 7.654], [-0.005, 5.867, 8.878], [-4.266, 6.485, 8.879], [-4.088, 2.15, 9.246], [0.058, 1.782, 9.334], [-4.013, 10.412, 9.542], [-4.383, 4.407, 10.141], [0.196, 3.99, 10.452], [-3.455, 8.204, 10.532], [-7.03, 4.113, 10.725], [-1.182, 6.854, 10.714], [-5.871, 6.742, 11.409], [0.073, 9.023, 11.572], [-2.141, 4.676, 11.626], [-4.096, 10.864, 12.793], [-1.139, 2.439, 12.902], [0.428, 5.575, 12.906], [-2.67, 7.122, 12.996], [-4.376, 3.998, 13.03], [1.848, 8.088, 13.159], [-7.01, 5.205, 13.235], [-5.334, 8.424, 13.341], [-1.563, 9.783, 13.348], [-1.955, 4.753, 14.368], [-3.342, 1.954, 14.522], [-4.794, 6.181, 14.577], [0.823, 3.366, 14.573], [-0.526, 7.598, 14.608], [-0.581, 0.59, 14.855], [2.211, 6.184, 14.884], [-6.233, 3.405, 14.895], [-3.41, 8.989, 14.902], [-4.074, 11.024, 16.539], [-1.254, 9.616, 16.422], [1.446, 8.264, 16.413], [-5.47, 8.218, 16.447], [-2.653, 6.801, 16.303], [0.038, 5.449, 16.288], [-6.824, 5.519, 16.437], [-4.01, 4.095, 16.311], [-1.312, 2.756, 16.288], [-0.616, 0.665, 18.059], [-6.115, 3.413, 18.056], [-3.363, 2.034, 18.063], [2.132, 6.163, 18.065], [-3.362, 8.911, 18.058], [-0.61, 7.536, 18.054], [0.76, 3.408, 18.074], [-4.739, 6.155, 18.051], [-1.99, 4.782, 18.053], [-4.069, 11.02, 19.724], [-1.292, 9.633, 19.712], [1.469, 8.255, 19.721], [-5.453, 8.239, 19.719], [-2.679, 6.854, 19.698], [0.081, 5.475, 19.711], [-6.833, 5.48, 19.727], [-4.056, 4.094, 19.718], [-1.297, 2.714, 19.714], [-0.608, 0.644, 21.381], [-6.138, 3.411, 21.366], [-3.365, 2.027, 21.4], [2.15, 6.175, 21.366], [-3.379, 8.936, 21.366], [-0.604, 7.557, 21.373], [0.774, 3.396, 21.404], [-4.758, 6.158, 21.384], [-1.985, 4.78, 21.416], [-4.092, 11.028, 23.022], [-1.301, 9.65, 22.997], [1.47, 8.261, 23.058], [-5.459, 8.231, 23.01], [-2.682, 6.857, 23.003], [0.094, 5.489, 23.062], [-6.824, 5.463, 23.077], [-4.06, 4.102, 23.1], [-1.286, 2.705, 23.05]]}, "structure_relaxed_in_r2scan": {"lattice_angstrom": [[4.154, 8.308, 0.0], [-8.308, 4.154, 0.0], [-4.113, -2.529, 40.365]], "species": ["Rh", "Rh", "Rh", "Rh", "Rh", "Rh", "Rh", "Rh", "Rh", "Sc", "As", "Sc", "Sc", "Sc", "Sc", "Sc", "Sc", "Sc", "As", "As", "As", "As", "Sc", "In", "In", "Sc", "In", "In", "In", "As", "As", "As", "As", "As", "Ga", "Ga", "Ga", "Ga", "Ga", "As", "As", "As", "As", "As", "In", "In", "In", "In", "In", "As", "As", "As", "As", "As", "Ga", "Ga", "Ga", "Ga", "Ga", "As", "As", "As", "As", "As", "In", "In", "In", "In", "In", "As", "As", "As", "As", "As", "Ga", "Ga", "Ga", "Ga", "Ga", "As", "As", "As", "As", "As", "In", "In", "In", "In", "In", "As", "As", "As", "As", "As", "Ga", "Ga", "Ga", "Ga", "Ga", "Sc", "Sc", "As", "Sc", "Sc", "Sc", "Sc", "Sc", "As", "As", "As", "As", "Rh", "Rh", "Rh", "Rh", "Rh", "Rh", "Rh", "Rh", "Rh", "Sc", "Sc", "Sc", "Sc", "Sc", "Sc", "Sc", "Sc", "Sc", "Rh", "Rh", "Rh", "Rh", "Rh", "Rh", "Rh", "Rh", "Rh", "Sc", "Sc", "Sc", "Sc", "Sc", "Sc", "Sc", "Sc", "Sc", "Rh", "Rh", "Rh", "Rh", "Rh", "Rh", "Rh", "Rh", "Rh", "Sc", "Sc", "Sc", "Sc", "Sc", "Sc", "Sc", "Sc", "Sc"], "cartesian_positions_angstrom": [[-2.063, 5.988, -15.586], [-3.454, 3.2, -15.671], [0.749, 4.571, -15.533], [-0.67, 8.629, -15.546], [-6.25, 4.598, -15.573], [-4.814, 7.314, -15.482], [-3.449, 10.057, -15.516], [2.158, 7.283, -15.508], [-0.583, 1.798, -15.6], [-1.427, 3.945, -14.119], [-5.395, 9.399, -14.094], [-1.387, 10.754, -14.122], [1.459, 9.443, -14.18], [-4.26, 5.169, -13.97], [-2.711, 7.88, -13.797], [1.44, 2.75, -13.711], [4.202, 8.004, -13.771], [0.387, 6.442, -13.582], [-0.986, 2.003, -12.269], [-0.482, 8.834, -12.431], [-2.241, 5.415, -12.012], [-6.098, 3.942, -11.888], [-3.609, 2.939, -11.431], [1.993, 6.329, -10.647], [-6.046, 6.453, -10.631], [-0.252, 4.101, -10.612], [-2.176, 7.008, -9.876], [-2.084, 9.846, -10.125], [2.353, 9.096, -9.942], [0.055, 6.159, -8.648], [-3.988, 2.118, -8.766], [-4.279, 10.347, -8.747], [0.188, 2.104, -8.666], [-4.311, 6.228, -8.61], [-4.153, 4.155, -7.309], [-4.234, 8.324, -7.298], [0.068, -0.066, -7.318], [-0.029, 4.122, -7.217], [0.03, 8.312, -7.287], [-6.206, 4.131, -5.919], [2.051, 4.164, -5.883], [2.122, 8.316, -5.943], [-2.108, 4.151, -5.91], [-2.093, 8.311, -5.957], [-2.077, 10.385, -4.323], [-6.231, 6.231, -4.323], [2.077, 6.231, -4.323], [-2.077, 2.077, -4.323], [-2.077, 6.231, -4.323], [-4.154, 2.077, -2.726], [-4.154, 6.231, -2.726], [-4.154, 10.385, -2.726], [0.0, 2.077, -2.726], [0.0, 6.231, -2.726], [-4.154, 4.154, -1.363], [-4.154, 8.308, -1.363], [0.0, 0.0, -1.363], [0.0, 4.154, -1.363], [0.0, 8.308, -1.363], [-6.231, 4.154, 0.0], [2.077, 4.154, 0.0], [2.077, 8.308, 0.0], [-2.077, 4.154, 0.0], [-2.077, 8.308, 0.0], [-2.077, 10.385, 1.597], [-6.231, 6.231, 1.597], [2.077, 6.231, 1.597], [-2.077, 2.077, 1.597], [-2.077, 6.231, 1.597], [-4.154, 2.077, 3.195], [-4.154, 6.231, 3.195], [-4.154, 10.385, 3.195], [0.0, 2.077, 3.195], [0.0, 6.231, 3.195], [-4.154, 4.154, 4.557], [-4.154, 8.308, 4.557], [0.0, 0.0, 4.557], [0.0, 4.154, 4.557], [0.0, 8.308, 4.557], [-6.242, 4.107, 5.922], [2.067, 4.213, 5.903], [2.105, 8.292, 5.964], [-2.077, 4.003, 5.862], [-2.067, 8.35, 5.904], [-2.106, 6.145, 7.273], [-6.386, 6.254, 7.411], [-2.028, 2.027, 7.627], [2.31, 6.236, 7.599], [-2.029, 10.365, 7.604], [-0.013, 5.907, 8.805], [-4.213, 6.337, 8.832], [-4.09, 2.114, 9.213], [0.086, 1.815, 9.34], [-4.006, 10.316, 9.36], [-4.487, 4.332, 10.199], [0.197, 4.08, 10.42], [-3.487, 8.128, 10.439], [-7.242, 4.05, 10.76], [-1.167, 6.873, 10.682], [-5.856, 6.822, 11.375], [0.064, 9.045, 11.573], [-2.151, 4.704, 11.621], [-4.091, 10.962, 12.98], [-1.117, 2.506, 12.938], [0.384, 5.615, 12.946], [-2.646, 7.186, 12.988], [-4.335, 4.058, 13.083], [1.802, 8.143, 13.241], [-6.936, 5.326, 13.346], [-5.37, 8.447, 13.403], [-1.544, 9.819, 13.394], [-1.934, 4.809, 14.348], [-3.335, 1.964, 14.508], [-4.806, 6.25, 14.59], [0.838, 3.402, 14.602], [-0.503, 7.666, 14.626], [-0.593, 0.653, 14.879], [2.198, 6.228, 14.905], [-6.243, 3.45, 14.912], [-3.413, 9.006, 14.918], [-4.077, 11.05, 16.575], [-1.254, 9.646, 16.461], [1.445, 8.303, 16.475], [-5.476, 8.246, 16.497], [-2.657, 6.835, 16.347], [0.038, 5.492, 16.364], [-6.829, 5.55, 16.503], [-4.023, 4.125, 16.38], [-1.317, 2.797, 16.34], [-0.62, 0.688, 18.096], [-6.117, 3.433, 18.082], [-3.368, 2.059, 18.089], [2.132, 6.19, 18.096], [-3.363, 8.937, 18.085], [-0.615, 7.563, 18.076], [0.754, 3.437, 18.104], [-4.741, 6.18, 18.08], [-1.998, 4.807, 18.09], [-4.073, 11.038, 19.765], [-1.295, 9.652, 19.749], [1.463, 8.272, 19.769], [-5.46, 8.258, 19.757], [-2.68, 6.872, 19.729], [0.076, 5.496, 19.756], [-6.835, 5.502, 19.772], [-4.062, 4.114, 19.76], [-1.302, 2.734, 19.729], [-0.61, 0.662, 21.42], [-6.138, 3.426, 21.412], [-3.362, 2.043, 21.433], [2.148, 6.189, 21.41], [-3.378, 8.956, 21.401], [-0.6, 7.57, 21.417], [0.765, 3.41, 21.439], [-4.757, 6.173, 21.422], [-1.984, 4.787, 21.45], [-4.088, 11.045, 23.054], [-1.291, 9.661, 23.034], [1.47, 8.271, 23.112], [-5.466, 8.243, 23.031], [-2.677, 6.867, 23.022], [0.086, 5.49, 23.113], [-6.829, 5.482, 23.114], [-4.058, 4.112, 23.138], [-1.292, 2.715, 23.052]]}}], "notes_on_the_results": {"notes": ["in cells 1, 2, 3 and 4 the two interfaces together are rich in the semiconductor's anions, as the search could choose among a face's endings and add atoms; a real contact with fewer to draw on could have another barrier", "at electron barriers under 0.17 eV the Fermi level is inside r²SCAN's own conduction band, whose electrons may hold the barrier up", "in all of its cells the two crystals have mixed, so the interface isn't abrupt: the barrier there is that of the mixed layer found, and not of the contact's own crystal and face, and the interface energy includes the heat of that reaction, as far as this thin cell and short search let it go", "the search could add or remove atoms at the chemical potentials given, as if from a reservoir, and the interface energy includes what that gained; had the two crystals been their only source, with pure elements left over or the alloy's proportions shifted, the same cells would give 1.26 J/m², or less if those elements reacted in turn", "along (001) this ordered alloy is a stack of pure planes, and the search tried only three of each face's four endings, so which parent compound's layer meets the contact, and a surplus of up to a plane, may come from that limit or from only a slight preference", "the calculated gap is 0.2 to 0.4 eV narrower than the measured one"]}, "run_times": ["structure search with the learned potential PET-MAD, 5 runs (117 to 194 atoms): 410 to 681 s each on 16 vCPUs (AMD EPYC, Intel Xeon).", "r²SCAN relaxation in our DFT code, 4 runs (117 to 165 atoms): 113 to 706 s each on 16 vCPUs (AMD EPYC, Intel Xeon).", "r²SCAN single point in our DFT code (155 atoms): 1,173 s on 60 vCPUs (Intel Xeon).", "r²SCAN single point in our DFT code, 2 runs (152 to 165 atoms): 237 to 370 s each on 60 vCPUs (AMD EPYC).", "r²SCAN single point in our DFT code (117 atoms): 452 s on 16 vCPUs (Intel Xeon)."]}